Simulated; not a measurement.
{"series": "Responses to fields and strains: HfO2 with 4 Y on cation sites and 2 anion vacancies, in a cell of 32 formula units, stress-free", "what_changes": "the dopants' arrangement", "about": "These values are gathered from the members' own records, and the series may have further members that aren't given here. A pair of members is compared in the methods that have both. The methods disagree on it if two put it in opposite orders, each by more than any stated margin, and it's otherwise too close to tell if one is within that margin. Signs are counted likewise. A percentage is null where the mean size is within the margin. Agreement between methods doesn't show that they're right.", "quantities": [{"quantity": "the polar phase's mean static permittivity", "methods_and_checks": ["DFT, for one domain at 0 K, from structures that the learned potential PET-MAD proposed. Each functional has its own relaxations. Against measurements, the static permittivity of stress-free cells in r²SCAN+rVV10 had errors of −31 to +145% (8 values) in HfO2 and its alloys and −11 to +27% (6 values) in ZrO2 and its alloys."], "members": [{"member": "in quasi-random arrangement 1", "r²SCAN+rVV10": 22.0, "r²SCAN": 22.2, "PBEsol": 23.6, "LDA": 22.7, "HSE06": 21.8}, {"member": "in quasi-random arrangement 2", "note": "In LDA and HSE06 the polar cell lies 26 to 37% of the way from the pure phase to the tetragonal phase, so its piezoelectric constants can be far from an undistorted one's. Of two searches for the stress-free polar phase, before any neutral vacancy was added, the less distorted cell was kept, which lay 23% of the way to another phase or variant. The other, at 37%, was 10 meV per formula unit lower in r²SCAN+rVV10.", "r²SCAN+rVV10": 24.1, "r²SCAN": 24.0, "PBEsol": 25.5, "LDA": 24.3, "HSE06": 23.9}, {"member": "in quasi-random arrangement 3", "r²SCAN+rVV10": 21.2, "r²SCAN": 21.8, "PBEsol": 22.6, "LDA": 21.7, "HSE06": 21.1}, {"member": "clustered on neighbouring sites", "r²SCAN+rVV10": 24.1, "r²SCAN": 25.6, "PBEsol": 26.0, "LDA": 23.2, "HSE06": 24.4}, {"member": "filling adjacent cation planes in turn, normal to the polar phase's a axis", "r²SCAN+rVV10": 22.3, "r²SCAN": 22.8, "PBEsol": 23.5, "LDA": 22.7, "HSE06": 22.1}, {"member": "filling adjacent cation planes in turn, normal to the polar phase's b axis", "r²SCAN+rVV10": 21.7, "r²SCAN": 22.3, "PBEsol": 23.1, "LDA": 22.0, "HSE06": 21.5}, {"member": "filling adjacent cation planes in turn, normal to the polar phase's c axis", "note": "Its own record lists a doubt. Of two searches for the stress-free polar phase, before any neutral vacancy was added, the less distorted cell was kept, which lay 11% of the way to another phase or variant. The other, at 40%, was 10 meV per formula unit lower in r²SCAN+rVV10.", "r²SCAN+rVV10": 21.2, "r²SCAN": 21.9, "PBEsol": 22.5, "LDA": 21.4, "HSE06": 21.1}], "agreement": {"margin": 0.2, "all methods": {"on_each_member's_sign": {"agree": 7, "disagree": 0}, "on_each_pair's_order": {"agree": 17, "disagree": 1, "too_close_to_tell": 3}}, "r²SCAN against r²SCAN+rVV10": {"on_each_member's_sign": {"agree": 7, "disagree": 0}, "on_each_pair's_order": {"agree": 18, "disagree": 0, "too_close_to_tell": 3}, "mean_difference": 0.571, "mean_absolute_difference_as_percent_of_the_mean_size": 2.7, "mean_absolute_difference_in_changes_between_members_as_percent_of_their_mean_size": 39.1}, "PBEsol against r²SCAN+rVV10": {"on_each_member's_sign": {"agree": 7, "disagree": 0}, "on_each_pair's_order": {"agree": 18, "disagree": 0, "too_close_to_tell": 3}, "mean_difference": 1.46, "mean_absolute_difference_as_percent_of_the_mean_size": 6.5, "mean_absolute_difference_in_changes_between_members_as_percent_of_their_mean_size": 17.9}, "LDA against r²SCAN+rVV10": {"on_each_member's_sign": {"agree": 7, "disagree": 0}, "on_each_pair's_order": {"agree": 18, "disagree": 0, "too_close_to_tell": 3}, "mean_difference": 0.2, "mean_absolute_difference_as_percent_of_the_mean_size": 2.0, "mean_absolute_difference_in_changes_between_members_as_percent_of_their_mean_size": 37.1}, "HSE06 against r²SCAN+rVV10": {"on_each_member's_sign": {"agree": 7, "disagree": 0}, "on_each_pair's_order": {"agree": 19, "disagree": 0, "too_close_to_tell": 2}, "mean_difference": -0.1, "mean_absolute_difference_as_percent_of_the_mean_size": 0.8, "mean_absolute_difference_in_changes_between_members_as_percent_of_their_mean_size": 11.9}}}, {"quantity": "the polar phase's e33, in C/m²", "methods_and_checks": ["DFT, for one domain at 0 K, from structures that the learned potential PET-MAD proposed. Each functional has its own relaxations. Signs are for an axis along the polarisation, as counted from the fluorite structure. This quantity wasn't checked against measurements in HfO2 or ZrO2."], "members": [{"member": "in quasi-random arrangement 1", "r²SCAN": -0.67, "PBEsol": -0.61, "LDA": -0.77, "HSE06": -0.58}, {"member": "in quasi-random arrangement 2", "note": "In LDA and HSE06 the polar cell lies 26 to 37% of the way from the pure phase to the tetragonal phase, so its piezoelectric constants can be far from an undistorted one's. Of two searches for the stress-free polar phase, before any neutral vacancy was added, the less distorted cell was kept, which lay 23% of the way to another phase or variant. The other, at 37%, was 10 meV per formula unit lower in r²SCAN+rVV10.", "r²SCAN": -0.83, "PBEsol": -0.83, "LDA": -0.32, "HSE06": -0.65}, {"member": "in quasi-random arrangement 3", "PBEsol": -1.06, "HSE06": -1.0}, {"member": "clustered on neighbouring sites", "r²SCAN": 0.52, "PBEsol": 0.24, "LDA": -0.3, "HSE06": 0.31}, {"member": "filling adjacent cation planes in turn, normal to the polar phase's a axis", "r²SCAN": -1.01, "PBEsol": -1.08, "LDA": -1.22, "HSE06": -0.9}, {"member": "filling adjacent cation planes in turn, normal to the polar phase's b axis", "r²SCAN": -0.99, "PBEsol": -0.99, "LDA": -1.07, "HSE06": -0.92}, {"member": "filling adjacent cation planes in turn, normal to the polar phase's c axis", "note": "Its own record lists a doubt. Of two searches for the stress-free polar phase, before any neutral vacancy was added, the less distorted cell was kept, which lay 11% of the way to another phase or variant. The other, at 40%, was 10 meV per formula unit lower in r²SCAN+rVV10.", "r²SCAN": -1.0, "HSE06": -0.97}]}, {"quantity": "the polar phase's d33 with its plane clamped, in pm/V", "methods_and_checks": ["DFT, for one domain at 0 K, from structures that the learned potential PET-MAD proposed. Each functional has its own relaxations. Signs are for an axis along the polarisation, as counted from the fluorite structure. This quantity wasn't checked against measurements in HfO2 or ZrO2."], "members": [{"member": "in quasi-random arrangement 1", "r²SCAN": -1.61, "PBEsol": -1.3, "LDA": -1.76, "HSE06": -1.3}, {"member": "in quasi-random arrangement 2", "note": "In LDA and HSE06 the polar cell lies 26 to 37% of the way from the pure phase to the tetragonal phase, so its piezoelectric constants can be far from an undistorted one's. Of two searches for the stress-free polar phase, before any neutral vacancy was added, the less distorted cell was kept, which lay 23% of the way to another phase or variant. The other, at 37%, was 10 meV per formula unit lower in r²SCAN+rVV10.", "r²SCAN": -2.15, "PBEsol": -2.24, "LDA": -0.64, "HSE06": -1.63}, {"member": "in quasi-random arrangement 3", "r²SCAN": -2.78, "PBEsol": -2.94, "LDA": -2.97, "HSE06": -2.63}, {"member": "clustered on neighbouring sites", "r²SCAN": 1.88, "PBEsol": 1.07, "LDA": -0.63, "HSE06": 1.14}, {"member": "filling adjacent cation planes in turn, normal to the polar phase's a axis", "r²SCAN": -2.55, "PBEsol": -2.85, "LDA": -3.07, "HSE06": -2.21}, {"member": "filling adjacent cation planes in turn, normal to the polar phase's b axis", "r²SCAN": -2.63, "PBEsol": -2.72, "LDA": -2.84, "HSE06": -2.4}, {"member": "filling adjacent cation planes in turn, normal to the polar phase's c axis", "note": "Its own record lists a doubt. Of two searches for the stress-free polar phase, before any neutral vacancy was added, the less distorted cell was kept, which lay 11% of the way to another phase or variant. The other, at 40%, was 10 meV per formula unit lower in r²SCAN+rVV10.", "r²SCAN": -2.56, "PBEsol": -2.81, "LDA": -3.08, "HSE06": -2.46}]}, {"quantity": "the tetragonal phase's mean static permittivity", "methods_and_checks": ["DFT, for one domain at 0 K, from structures that the learned potential PET-MAD proposed. Each functional has its own relaxations. Against measurements, the static permittivity of stress-free cells in r²SCAN+rVV10 had errors of −31 to +145% (8 values) in HfO2 and its alloys and −11 to +27% (6 values) in ZrO2 and its alloys."], "members": [{"member": "in quasi-random arrangement 1", "note": "In every method the tetragonal cell has distorted with the cell's own period, and only 52 to 71% of the Hf and Zr that could have eight bonds keep them. That can halve its permittivity. In r²SCAN+rVV10 the tetragonal cell would deform if it were wholly free, so its permittivity is only that of a held cell. The other methods weren't tested for that.", "PBEsol": 30.1, "LDA": 31.5, "HSE06": 28.2}, {"member": "in quasi-random arrangement 2", "note": "In r²SCAN+rVV10, r²SCAN and PBEsol the tetragonal cell has distorted with the cell's own period, and only 43 to 62% of the Hf and Zr that could have eight bonds keep them. That can halve its permittivity. The other methods are in a less distorted form. In r²SCAN+rVV10 the tetragonal cell would deform if it were wholly free, so its permittivity is only that of a held cell. The other methods weren't tested for that. The tetragonal phase's ions don't respond linearly to fields of ±1 MV/cm in r²SCAN+rVV10, so its linear values may hold only for much smaller ones.", "PBEsol": 39.6, "LDA": 33.0}, {"member": "in quasi-random arrangement 3", "note": "In PBEsol the tetragonal cell has distorted with the cell's own period, and only 76% of the Hf and Zr that could have eight bonds keep them. That can halve its permittivity. In r²SCAN+rVV10 the tetragonal cell would deform if it were wholly free, so its permittivity is only that of a held cell. The other methods weren't tested for that. The tetragonal phase's ions don't respond linearly to fields of ±1 MV/cm in r²SCAN+rVV10, so its linear values may hold only for much smaller ones.", "PBEsol": 46.7, "LDA": 29.4, "HSE06": 38.5}, {"member": "clustered on neighbouring sites", "note": "In r²SCAN, PBEsol and HSE06 the tetragonal cell has distorted with the cell's own period, and only 57 to 62% of the Hf and Zr that could have eight bonds keep them. That can halve its permittivity. The other methods are in a less distorted form. In r²SCAN+rVV10 the tetragonal cell would deform if it were wholly free, so its permittivity is only that of a held cell. The other methods weren't tested for that. The tetragonal phase's ions don't respond linearly to fields of ±1 MV/cm in r²SCAN+rVV10, so its linear values may hold only for much smaller ones.", "PBEsol": 31.8, "LDA": 65.1, "HSE06": 29.8}, {"member": "filling adjacent cation planes in turn, normal to the polar phase's a axis", "note": "In every method the tetragonal cell has distorted with the cell's own period, and only 38 to 52% of the Hf and Zr that could have eight bonds keep them. That can halve its permittivity.", "r²SCAN+rVV10": 30.2, "r²SCAN": 29.9, "PBEsol": 30.6, "LDA": 38.7, "HSE06": 28.2}, {"member": "filling adjacent cation planes in turn, normal to the polar phase's b axis", "note": "In every method the tetragonal cell has distorted with the cell's own period, and only 43% of the Hf and Zr that could have eight bonds keep them. That can halve its permittivity.", "r²SCAN+rVV10": 25.4, "r²SCAN": 26.8, "PBEsol": 27.2, "LDA": 25.6, "HSE06": 25.3}, {"member": "filling adjacent cation planes in turn, normal to the polar phase's c axis", "note": "In every method the tetragonal cell has distorted with the cell's own period, and only 38 to 52% of the Hf and Zr that could have eight bonds keep them. That can halve its permittivity.", "r²SCAN+rVV10": 28.3, "r²SCAN": 29.3, "PBEsol": 29.8, "LDA": 32.0, "HSE06": 27.7}]}, {"quantity": "the monoclinic phase's mean static permittivity", "methods_and_checks": ["DFT, for one domain at 0 K, from structures that the learned potential PET-MAD proposed. Each functional has its own relaxations. Against measurements, the static permittivity of stress-free cells in r²SCAN+rVV10 had errors of −31 to +145% (8 values) in HfO2 and its alloys and −11 to +27% (6 values) in ZrO2 and its alloys."], "members": [{"member": "in quasi-random arrangement 1", "r²SCAN+rVV10": 17.1, "r²SCAN": 17.5, "PBEsol": 18.0, "LDA": 17.2, "HSE06": 16.8}, {"member": "in quasi-random arrangement 2", "r²SCAN+rVV10": 16.8, "r²SCAN": 17.2, "PBEsol": 17.7, "LDA": 16.8, "HSE06": 16.6}, {"member": "in quasi-random arrangement 3", "r²SCAN+rVV10": 17.3, "r²SCAN": 17.6, "PBEsol": 18.1, "LDA": 17.3, "HSE06": 16.9}, {"member": "clustered on neighbouring sites", "r²SCAN+rVV10": 16.8, "r²SCAN": 17.2, "PBEsol": 17.7, "LDA": 16.8, "HSE06": 16.6}, {"member": "filling adjacent cation planes in turn, normal to the polar phase's a axis", "r²SCAN+rVV10": 16.8, "r²SCAN": 17.2, "PBEsol": 17.7, "LDA": 16.9, "HSE06": 16.6}, {"member": "filling adjacent cation planes in turn, normal to the polar phase's b axis", "r²SCAN+rVV10": 17.2, "r²SCAN": 17.5, "PBEsol": 18.0, "LDA": 17.2, "HSE06": 16.8}, {"member": "filling adjacent cation planes in turn, normal to the polar phase's c axis", "r²SCAN+rVV10": 18.3, "r²SCAN": 20.0, "PBEsol": 20.3, "LDA": 18.3, "HSE06": 17.2}], "agreement": {"margin": 0.2, "all methods": {"on_each_member's_sign": {"agree": 7, "disagree": 0}, "on_each_pair's_order": {"agree": 9, "disagree": 0, "too_close_to_tell": 12}}, "r²SCAN against r²SCAN+rVV10": {"on_each_member's_sign": {"agree": 7, "disagree": 0}, "on_each_pair's_order": {"agree": 15, "disagree": 0, "too_close_to_tell": 6}, "mean_difference": 0.557, "mean_absolute_difference_as_percent_of_the_mean_size": 3.2, "mean_absolute_difference_in_changes_between_members_as_percent_of_their_mean_size": 74.6}, "PBEsol against r²SCAN+rVV10": {"on_each_member's_sign": {"agree": 7, "disagree": 0}, "on_each_pair's_order": {"agree": 15, "disagree": 0, "too_close_to_tell": 6}, "mean_difference": 1.03, "mean_absolute_difference_as_percent_of_the_mean_size": 6.0, "mean_absolute_difference_in_changes_between_members_as_percent_of_their_mean_size": 64.4}, "LDA against r²SCAN+rVV10": {"on_each_member's_sign": {"agree": 7, "disagree": 0}, "on_each_pair's_order": {"agree": 15, "disagree": 0, "too_close_to_tell": 6}, "mean_difference": 0.0286, "mean_absolute_difference_as_percent_of_the_mean_size": 0.2, "mean_absolute_difference_in_changes_between_members_as_percent_of_their_mean_size": 8.5}, "HSE06 against r²SCAN+rVV10": {"on_each_member's_sign": {"agree": 7, "disagree": 0}, "on_each_pair's_order": {"agree": 9, "disagree": 0, "too_close_to_tell": 12}, "mean_difference": -0.4, "mean_absolute_difference_as_percent_of_the_mean_size": 2.3, "mean_absolute_difference_in_changes_between_members_as_percent_of_their_mean_size": 55.9}}}]}